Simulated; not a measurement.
{"formula": "HfTiCo2Bi2", "space_group": "Pm", "property": "effective masses", "method": {"name": "r²SCAN without spin–orbit coupling or phonons, as the bare bands' conductivity masses, averaged over each edge's carriers at 300 K", "program": "The DFT code and BoltzTraP2 26.3.1", "known_error": "We have no test on the edges of a gap that may lie between d levels, whose masses depend strongly on the functional."}, "notes": ["A carrier's mass is the harmonic mean over directions.", "The distance to the next band is the least at one k-point, among the states within 0.1 eV of the edge.", "Spin–orbit coupling on its heavy atoms can change the masses markedly.", "Coordinates of k are in the reciprocal axes of the conventional cell.", "The remaining notes are on the crystal's structure and ground state.", "r²SCAN puts the magnetic metals Cr, Fe and Co too low in energy beside many of their compounds, so one that has been made can seem unstable, most of all where that element is among its competing phases."], "caution": "The crystal's structure or ground state is in some doubt; see the notes after the results.", "structure": {"cell": {"a": 8.587, "b": 4.296, "c": 12.88, "beta": 109.47}, "sites": [["Hf", "1a", 0, 0, 0], ["Hf", "1a", 0.2508, 0, 0.5005], ["Hf", "1a", 0.5007, 0, 0.0015], ["Hf", "1b", 0.1253, 0.5, 0.7504], ["Ti", "1a", 0.7486, 0, 0.4984], ["Ti", "1b", 0.3765, 0.5, 0.2514], ["Ti", "1b", 0.6236, 0.5, 0.7481], ["Ti", "1b", 0.8743, 0.5, 0.2499], ["Co", "1a", 0.187, 0, 0.8755], ["Co", "1a", 0.4401, 0, 0.3738], ["Co", "1a", 0.6873, 0, 0.8726], ["Co", "1a", 0.9341, 0, 0.3742], ["Co", "1b", 0.0631, 0.5, 0.1291], ["Co", "1b", 0.317, 0.5, 0.6257], ["Co", "1b", 0.566, 0.5, 0.1292], ["Co", "1b", 0.8082, 0.5, 0.6224], ["Bi", "1a", 0.1255, 0, 0.2514], ["Bi", "1a", 0.3794, 0, 0.7504], ["Bi", "1a", 0.6266, 0, 0.2524], ["Bi", "1a", 0.8686, 0, 0.7461], ["Bi", "1b", 0.252, 0.5, 0.0043], ["Bi", "1b", 0.5033, 0.5, 0.4983], ["Bi", "1b", 0.7501, 0.5, -0.0002], ["Bi", "1b", 0.9945, 0.5, 0.4977]], "relaxed_in": "r²SCAN", "starting_structure": "a calculated one from the Open Quantum Materials Database"}, "values": {"electron_mass_mₑ": 1.7, "electron_masses_by_direction_mₑ": {"normal to the ab plane": 1.6, "along b": 1.7, "along a": 1.7}, "electron_density_of_states_mass_mₑ": 3.8, "effective_density_of_conduction_states_at_300_K_per_cm3": 1.9e+20, "conduction_bottom_at": "zone-boundary point k = (0, 0.5, 0.5)", "distance_to_the_next_conduction_band_eV": 0.0, "hole_mass_mₑ": 0.9, "hole_masses_by_direction_mₑ": {"along a": 0.85, "along b": 0.9, "normal to the ab plane": 0.94}, "hole_density_of_states_mass_mₑ": 2.5, "effective_density_of_valence_states_at_300_K_per_cm3": 1e+20, "valence_top_at": "Γ", "distance_to_the_next_valence_band_eV": 0.0}, "ground_state": {"method": "r²SCAN", "program": "dft", "energy_above_hull_meV_per_atom": 8, "magnetic_order": "none"}, "notes_on_the_results": {"notes": ["The conduction band comes within 0.02 eV of its bottom at Γ too.", "Two bands meet at the conduction bottom, to within 5 meV.", "Three bands meet at the valence top, to within 5 meV.", "The remaining notes are on the crystal's structure and ground state.", "Spin–orbit coupling narrows the gap in r²SCAN little, if at all. In our tests on such compounds of Pb, Bi or Po, that gap was typically 20 to 30% narrower than HSE06's, which may itself be too wide."]}, "run_times": {"this_property": ["r²SCAN single point with band energies, 6 runs (24 atoms, 24 k-points): from 33 s (bands at 39 k-points) to 4.8 min (bands at 320 k-points) on 16 vCPUs (AMD EPYC), summing to 16 min.", "BoltzTraP2, band interpolation and Boltzmann transport (24 atoms, 17 bands, 796 irreducible k-points): 26 s on 4 vCPUs (Intel Xeon).", "Together these used 4.3 vCPU-hours."]}}